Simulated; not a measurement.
{"formula": "La8AsSe4S3", "space_group": "R-3m", "property": "plasma frequency and Fermi velocity", "method": {"name": "r²SCAN+rVV10", "program": "The DFT code and BoltzTraP2 26.3.1", "known_error": "In our tests on 28 metals, its plasma frequencies missed the measured ones by 13% in the median and were mostly too high, most of all in the magnets Fe and FeSn, at 1.7 and 2.6 times the measured."}, "notes": ["BoltzTraP2 interpolated the bands from 3009 irreducible k-points. The sums over the Fermi surface are at 300 K, without spin–orbit coupling. The plasma frequency is Drude's, unscreened. All electrons are taken to have one mean free path λ, which isn't calculated. Correlations that make electrons heavier are left out."], "values": {"plasma_frequency_eV": 3.44, "rms_fermi_velocity_1e5_m_per_s": 5.07, "resistivity_times_mean_free_path_1e-16_ohm_m2": 22.3, "lowest_plasma_frequency_eV": 2.9, "highest_plasma_frequency_eV": 3.68, "resistivity_times_mean_free_path_along_best_axis_1e-16_ohm_m2": 19.8, "resistivity_times_mean_free_path_along_worst_axis_1e-16_ohm_m2": 29.4}, "structure": {"cell": {"a": 8.479, "c": 20.988}, "sites": [["La", "6c", 0, 0, 0.2562], ["La", "18h", 0.1646, 0.8354, 0.5884], ["As", "3a", 0, 0, 0], ["Se", "3b", 0, 0, 0.5], ["Se", "9d", 0.5, 0, 0.5], ["S", "9e", 0.5, 0, 0]], "relaxed_in": "r²SCAN+rVV10", "starting_structure": "a calculated one from the Alexandria database"}, "ground_state": {"method": "r²SCAN+rVV10", "program": "dft", "energy_above_hull_meV_per_atom": 4, "magnetic_order": "none"}, "notes_on_the_results": {"notes": ["The plasma frequency is 3.68 eV in the ab plane and 2.90 along c, with a root mean square of 3.44. On their own k-mesh, these sums have 0.48 states per eV and atom at the Fermi level.", "The resistivity times λ is 19.8 × 10⁻¹⁶ Ω m² in the ab plane and 29.4 along c, with a harmonic mean of 22.3."]}, "run_times": {"this_property": ["r²SCAN+rVV10 single point with band energies, 13 runs (16 atoms, 5×5×5 k-mesh): from 15 s (bands at 32 k-points) to 1.9 min (bands at 1,024 k-points) on 16 vCPUs (AMD EPYC), summing to 13 min.", "BoltzTraP2, band interpolation and Boltzmann transport, 6 runs (16 atoms, 8 bands): from 3 s (32 irreducible k-points) to 61 s (3,009 irreducible k-points) on 4 vCPUs (AMD EPYC), summing to 86 s.", "Together these used 3.6 vCPU-hours."]}}